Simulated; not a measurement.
{"formula": "GdDyH2I4", "space_group": "P-6m2", "property": "relaxed structure and formation energy", "method": {"name": "r²SCAN+rVV10", "program": "our DFT code", "known_error": "On layered crystals in our tests, it missed measured formation enthalpies by 0.08 eV per atom and volumes by 1.9% on average. Its competing phases and elements may have used any of our builds. Put on one zero, their energies agreed within 0.13 meV per atom in nine of ten, but about one magnetic run in fifty ended in another state."}, "notes": ["A learned potential took the relaxation's first steps, and DFT finished it. No distortion of lower symmetry was looked for, except any that an order of spins or orbitals brings, so the crystal may be unstable against one.", "The hull is built from a list of measured and predicted phases of these elements, in the same method. Most of those were relaxed by a learned potential and then loosely by DFT, which in a few left the potential's cell as it was.", "The formation energy leaves out zero-point energy, which matters with so much hydrogen.", "A label such as H1 counts that element's sites, in the structure's order.", "Our list of phases has no other structure of this formula, so none was compared.", "Dy is calculated as trivalent, with its 4f electrons held in the core, so their moment and levels are left out. Its PAW file is pslibrary's, regenerated with an added f projector that was set by agreement with VASP.", "Holding 4f in the core leaves false steps in formation energy from one lanthanide to the next. The energy above the hull mostly cancels these steps. A frozen 4f shell overstates the lanthanides' contraction. In our r²SCAN tests against measured cells, insulators' volumes were typically 2% too large with Pr or Nd and 1 to 2% too small with Dy to Tm, against 0.5% too large with Y, La or Lu.", "The gap in r²SCAN+rVV10 is usually too narrow, but the 4f levels that are left out, above all Pr's and Tb's, can really lie inside a wide gap, and make the real one narrower still.", "r²SCAN+rVV10 can choose the wrong magnetic order, or give one to a crystal that really has none."], "structure": {"cell": {"a": 3.995, "c": 15.436}, "sites": [["Gd", "1a", 0, 0, 0], ["Dy", "1b", 0, 0, 0.5], ["H", "1c", "1/3", "2/3", 0], ["H", "1f", "2/3", "1/3", 0.5], ["I", "2h", "1/3", "2/3", 0.3642], ["I", "2i", "2/3", "1/3", 0.138]], "relaxed_in": "r²SCAN+rVV10", "before_relaxation": {"source": "a calculated one from the Open Quantum Materials Database", "space_group": "P-6m2", "cell": {"a": 4.014, "c": 16.621}, "sites": [["Gd", "1a", 0, 0, 0], ["Dy", "1b", 0, 0, 0.5], ["H", "1c", "1/3", "2/3", 0], ["H", "1f", "2/3", "1/3", 0.5], ["I", "2h", "1/3", "2/3", 0.3732], ["I", "2i", "2/3", "1/3", 0.1278]]}}, "values": {"formation_energy_eV_per_atom": -1.395, "energy_above_hull_meV_per_atom": 0, "band_gap_eV": 2.69, "gap_is_direct": false, "least_direct_gap_eV": 2.71, "density_g_per_cm3": 6.46, "volume_Å3_per_atom": 26.67, "magnetic_order_without_the_4f_moments_of_Dy": "antiferromagnetic", "kind_of_order_is_decided_in_this_method": true, "net_moment_without_the_4f_moments_of_Dy_μB_per_formula_unit": 0.0, "dimensions_of_bonding": 2, "is_polar": false, "nearest_neighbours_Å": {"Dy–H": 2.31, "Gd–H": 2.31, "Dy–I": 3.12, "Gd–I": 3.14}, "neighbours": {"Gd": "3 H at 2.31 Å and 6 I at 3.14 Å [GdH₃I₆ tricapped trigonal prism]", "Dy": "3 H at 2.31 Å and 6 I at 3.12 Å", "H1": "3 Gd at 2.31 Å", "H2": "3 Dy at 2.31 Å", "I1": "3 Dy at 3.12 Å", "I2": "3 Gd at 3.14 Å"}, "shortest_distances_of_other_pairs_Å": {"Gd–Gd": 3.99, "Dy–Dy": 3.99}, "lowest_mixture_of_other_formulas": [{"formula": "DyHI2", "space_group": "P6_3/mmc", "share_of_atoms": 0.5, "formation_energy_eV_per_atom": -1.402, "structure_is_from": "OQMD"}, {"formula": "GdHI2", "space_group": "P6_3/mmc", "share_of_atoms": 0.5, "formation_energy_eV_per_atom": -1.388, "structure_is_from": "OQMD"}], "energy_above_that_mixture_meV_per_atom": 0}, "notes_on_the_results": {"notes": ["Through its 3 H and 6 I, Gd shares faces with 6 Gd. Through its 3 H and 6 I, Dy shares faces with 6 Dy.", "The strongest bonds, judged by their lengths, form layers, and the shortest contact between those is I–I at 4.18 Å.", "The formation energy is relative to ferromagnetic hcp Gd, hcp Dy (taken without spin, though weak 5d moments would lower that metal by about 20 meV per atom in r²SCAN with 4f frozen), H₂ molecules and solid I₂.", "Its gap is called direct or indirect in the zone of the magnetic cell, which is 4 times as large as the crystal's primitive cell and folds its bands. The calculation leaves out spin–orbit coupling, which may narrow its gap. In our tests on 207 iodides, it took 0.2 eV off the gap in the median, and up to 0.5.", "A further run with spin–orbit coupling gave no result, since in it the electrons did not reach self-consistency."]}, "run_times": {"relaxation_and_ground_state": ["The learned potential PET-OMat, first guess at the structure, which DFT may not use (8 atoms): 8 s on 4 vCPUs (Intel Xeon).", "Our DFT code, r²SCAN+rVV10 single point, 8 runs (spin-polarised): from 11 s (8 atoms, 72 k-points, light settings) to 36 s (16 atoms, 36 k-points, light settings) on 4 vCPUs (Intel Xeon), summing to 3.2 min.", "Our DFT code, r²SCAN+rVV10 single point, 2 runs (spin-polarised, light settings): 27 s (16 atoms, 64 k-points) and 33 s (32 atoms, 24 k-points) on 16 vCPUs (Intel Xeon).", "Our DFT code, r²SCAN+rVV10 relaxation, 7 runs (spin-polarised): from 17 s (8 atoms, 300 k-points, 4 steps) to 2.5 min (32 atoms, 144 k-points, 2 steps) on 16 vCPUs, summing to 6.0 min.", "Our DFT code, r²SCAN+rVV10 relaxation (8 atoms, 72 k-points, spin-polarised, 2 steps): 18 s on 4 vCPUs (Intel Xeon).", "Our DFT code, r²SCAN+rVV10 single point with band energies, 3 runs (32 atoms, 144 k-points, spin-polarised): from 3.4 min (bands at 10 k-points) to 3.9 min (bands at 28 k-points) on 16 vCPUs (Intel Xeon), summing to 11 min."]}}